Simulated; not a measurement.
{"formula": "Pb2Fe(CN)6", "space_group": "P-3", "property": "spin–orbit splittings at the band edges", "method": {"name": "r²SCAN with spin–orbit coupling", "program": "dft", "known_error": "In our tests on 11 semiconductors with no atom heavier than tellurium, r²SCAN's split-off energies were typically 5% under the measured ones (in Carrier and Wei, arXiv:cond-mat/0403409), while its gaps are usually too narrow, and its spin splittings have had only one test against measurement (Sakano et al., arXiv:1205.3005)."}, "notes": ["The bands, and so the gap, were made self-consistent with spin–orbit coupling, with no atom moved.", "The crystal has an inversion, which with time reversal keeps every level twofold, so no band's spins are split.", "Coordinates of k are in the reciprocal axes of the conventional cell.", "The remaining notes are on the crystal's structure and ground state.", "The gap in r²SCAN+rVV10 is typically 20 to 30% too narrow, by our tests.", "With spin–orbit coupling a gap in r²SCAN+rVV10 is usually too narrow, so it needn't be nearer the real one than the gap without."], "structure": {"cell": {"a": 7.121, "c": 5.27}, "sites": [["Pb", "2d", "1/3", "2/3", 0.3899], ["Fe", "1a", 0, 0, 0], ["C", "6g", 0.06, 0.2423, 0.8037], ["N", "6g", 0.0912, 0.3983, 0.6937]], "relaxed_in": "r²SCAN+rVV10", "starting_structure": "a calculated one from the Materials Project"}, "values": {"r²SCAN_gap_without_the_coupling_eV": 3.75, "r²SCAN_gap_with_the_coupling_eV": 3.28, "valence_top_at": "A", "conduction_bottom_at": "near k = (0.32, −0.31, 0.01)", "valence_spin_splitting_meV": 0, "valence_spin_splitting_coefficient_α_eV_Å": 0, "conduction_spin_splitting_meV": 0, "conduction_spin_splitting_coefficient_α_eV_Å": 0}, "ground_state": {"method": "r²SCAN+rVV10", "program": "dft", "energy_above_hull_meV_per_atom": 207, "magnetic_order": "none"}, "notes_on_the_results": {"notes": ["Without the coupling, neither edge is a threefold level that lies clear of the other bands, so no split-off energy is given."]}, "run_times": {"this_property": ["r²SCAN single point, 2 runs (15 atoms): 7 s (48 k-points) and 12 s (162 k-points) on 4 vCPUs (AMD EPYC).", "r²SCAN single point with band energies, 3 runs (15 atoms, 48 k-points): from 8 s (bands at 69 k-points) to 9 s (bands at 106 k-points) on 16 vCPUs (AMD EPYC), summing to 25 s.", "r²SCAN+SOC single point with band energies (15 atoms, 48 k-points, with a search for the band edges over many further k-points): 14 s on 16 vCPUs (AMD EPYC).", "Together these used 12 vCPU-minutes."]}}